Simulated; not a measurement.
{"formula": "Fe6ZnInN2", "space_group": "R-3m", "property": "plasma frequency and Fermi velocity", "method": {"name": "r²SCAN", "program": "The DFT code and BoltzTraP2 26.3.1", "known_error": "In our tests on 28 metals, its plasma frequencies missed the measured ones by 13% in the median and were mostly too high, most of all in the magnets Fe and FeSn, at 1.7 and 2.6 times the measured."}, "notes": ["BoltzTraP2 interpolated the bands from 489 irreducible k-points. The sums over the Fermi surface are at 300 K, without spin–orbit coupling. The plasma frequency is Drude's, unscreened. All electrons are taken to have one mean free path λ, which isn't calculated. Correlations that make electrons heavier are left out.", "These are the figures of the magnetic order that is given, and can change much with that order.", "The remaining notes are on the crystal's structure and ground state.", "r²SCAN can give a metal moments that are too large, or that the real one lacks, and can choose the wrong order."], "caution": "The crystal's structure or ground state is in some doubt; see the notes after the results.", "values": {"plasma_frequency_eV": 2.2, "rms_fermi_velocity_1e5_m_per_s": 1.74, "resistivity_times_mean_free_path_1e-16_ohm_m2": 19.2, "lowest_plasma_frequency_eV": 1.83, "highest_plasma_frequency_eV": 2.36, "resistivity_times_mean_free_path_along_best_axis_1e-16_ohm_m2": 17.6, "resistivity_times_mean_free_path_along_worst_axis_1e-16_ohm_m2": 23.5, "spin_polarisation_of_current_percent": -2}, "structure": {"cell": {"a": 5.387, "c": 13.877}, "sites": [["Fe", "9d", 0.5, 0, 0.5], ["Fe", "9e", 0.5, 0, 0], ["Zn", "3a", 0, 0, 0], ["In", "3b", 0, 0, 0.5], ["N", "6c", 0, 0, 0.2502]], "relaxed_in": "r²SCAN", "starting_structure": "a calculated one, made by putting other elements into a structure from the Materials Project or the Crystallography Open Database and relaxing it with the learned potential PET-OMat"}, "ground_state": {"method": "r²SCAN", "program": "dft", "energy_above_hull_meV_per_atom": 65, "magnetic_order": "ferrimagnetic"}, "notes_on_the_results": {"notes": ["The plasma frequency is 2.36 eV in the ab plane and 1.83 along c, with a root mean square of 2.20.", "The resistivity times λ is 17.6 × 10⁻¹⁶ Ω m² in the ab plane and 23.5 along c, with a harmonic mean of 19.2.", "The mean plasma frequency is 1.54 eV for the majority spin and 1.57 eV for the minority spin, which add in squares. In these sums the two spins have 0.27 and 0.44 states per eV and atom, with root-mean-square velocities of 1.98 and 1.58 × 10⁵ m/s. With one relaxation time, the current's spin polarisation is 2%, in favour of the minority spin.", "The remaining notes are on the crystal's structure and ground state.", "The crystal's relaxation began in space group Fm-3m with 10 atoms in the primitive cell, and didn't keep that symmetry.", "Against the structure on which the magnetic orders were first compared, the lowest one's relaxation strains the crystal by up to 4.1%."]}, "run_times": {"this_property": ["r²SCAN single point with band energies, 5 runs (10 atoms, 9×9×9 k-mesh, spin-polarised): from 13 s (bands at 85 k-points) to 29 s (bands at 489 k-points) on 16 vCPUs (AMD EPYC), summing to 1.9 min.", "BoltzTraP2, band interpolation and Boltzmann transport, 3 runs (10 atoms, 10 bands): from 6 s (85 irreducible k-points) to 8 s (489 irreducible k-points) on 4 vCPUs (AMD EPYC), summing to 20 s.", "Together these used 31 vCPU-minutes."]}}